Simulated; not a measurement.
{"subject": "Diffusion of B as an interstitial along the Σ3 (112)[1-10] symmetric tilt boundary of CoSi2 (fluorite)", "series": ["Interstitials diffusing along the Σ3 (112)[1-10] symmetric tilt boundary of CoSi2 (fluorite), in which the moving element changes", "Diffusion of B as an interstitial along grain boundaries of CoSi2 (fluorite), in which the boundary changes"], "method": "Plane-wave PAW r²SCAN, at a cutoff of 510 eV, with no spin–orbit coupling, zero-point energy, tunnelling or entropy. The periodic cell has 198 sites and one defect, 9.2 Å from its images. Its size is fixed, as are the atoms at its second boundary, 12.1 Å away. The perfect crystal's cell has 96 sites, and meshes that are about as dense. A learned potential proposed the defect's forms and the hops between them, some of several atoms at once, within about 4.5 Å of the boundary. An optimiser of ours then relaxed on r²SCAN's forces the forms that might be lowest, and the forms and saddles of the lowest routes, aiming at 0.03 eV/Å, on 4 k-points and with a Gaussian smearing of 0.25 eV. Those runs had no spin. Hops in which atoms pass from site to site in a ring round the cell, or that take an antisite about half its width from the rest of the defect, were left out. Each relaxed hop was traced from end to end, in steps that move no atom by more than about 1 Å, so a short one may have no points but its ends and its top. No frequencies were calculated. Each energy is a single point on 24 k-points, with a search for lower electronic states, extrapolated from a smearing of 0.15 eV. There the program solves a few k-points and interpolates to the rest, and the search's trials take a coarser mesh. The other methods are such single points on r²SCAN's deciding structures, on 24 k-points, scaled to their own volume of CoSi2: PBEsol (390 eV, lengths × 0.9993) and RPBE (390 eV, lengths × 1.0144). Lengths, charges and moments are r²SCAN's. A route is a chain of hops that carries B on without end, at least partly along the named direction, and its migration barrier is its highest point over that defect's lowest form. Each migration barrier counts from the lowest state in its own cell, so where the boundary binds the mover it can have a higher one than the crystal and still carry more.", "known_errors": "In random cases without a gap, a second search, twice as hard and on another potential, changed the easiest direction's value by 0.03 eV on average (2% of the mean value), and by over 0.1 eV in 4 of 32, and the other direction's by 0.02 eV on average (1% of the mean value), and by over 0.1 eV in 3 of 32. In tests, mostly of metals' grain boundaries, a new search in a cell of about twice the area changed the easiest direction's value by 0.15 eV on average (8% of the mean value), and by over 0.1 eV in 7 of 12, and the other direction's by 0.13 eV on average (6% of the mean value), and by over 0.1 eV in 3 of 11. One ordered boundary or interface at 0 K isn't a real one, which is more disordered and has many routes. ", "lab_check": "Too few measurements could be compared to pass or fail our migration barriers in conducting compounds. The mean error of r²SCAN was 1.56 eV for 3 loosely measured activation energies of guests in films of TiN (205% of their size, with all of ours too high). Such measurements disagree widely, and a film may have open gaps between its grains.", "clean_boundary": {"method": "r²SCAN", "crystal": "fluorite", "sigma": 3, "disorientation_deg": 60.0, "energy_J_m2": 0.712, "excess_volume_A": 0.14, "roomiest_hole_radius_A": 2.33, "roomiest_hole_radius_in_the_bulk_A": 2.3, "repeat_in_coincidence_cells": 1, "found_by": "A search of 869 trials on interatomic potentials, ranked by the learned PET-MAD, varied the grains' slide, the boundary's number of atoms and its repeat, at the crystal's composition. r²SCAN relaxed the lowest candidates, and this is the lowest of those that ended soundly, or the simplest that ties with it."}, "doubts": ["Some of these results are doubtful; see the notes after them."], "in_the_perfect_crystal": [{"defect": "B as an interstitial", "searched": {"PET-MAD": {"starts": 27, "forms": 3, "paths": 43}, "r²SCAN": {"forms": 3, "paths": 2, "further_tops_looked_at": 3}}, "forms": [{"form": "A", "B": {"neighbours_A": {"Si": [2.19, 2.24, 2.27, 2.28, 2.28, 2.32, 2.32, 2.32]}, "next_atom_beyond_those_A": 3.66, "Voronoi_volume_A3": 10.2, "Bader_charge_e": -1.62}, "antisites": ["B on Co"], "atoms_between_sites": ["Co"], "host_atoms_well_off_their_sites": 1, "over_the_lowest_form_eV": {"r²SCAN": 0.0}}, {"form": "B", "B": {"neighbours_A": {"Si": [1.87, 2.26, 2.27, 2.27], "Co": [2.05, 2.05, 2.05]}, "next_atom_beyond_those_A": 2.8, "Voronoi_volume_A3": 9.2, "Bader_charge_e": -0.98}, "over_the_lowest_form_eV": {"r²SCAN": 1.61}}, {"form": "C", "B": {"neighbours_A": {"Co": [1.84], "Si": [1.9]}, "next_atom_beyond_those_A": 2.27, "Voronoi_volume_A3": 11.7, "Bader_charge_e": -0.82}, "antisites": ["B on Si"], "atoms_between_sites": ["Si"], "host_atoms_well_off_their_sites": 1, "over_the_lowest_form_eV": {"r²SCAN": 2.42}}], "main_hops": [{"hop": 1, "between_forms": ["B", "B"], "atoms_that_move_A": [["B", 1.09]], "B_at_the_top": {"neighbours_A": {"Si": [2.01, 2.02], "Co": [2.05, 2.06]}, "next_atom_beyond_those_A": 2.5, "Voronoi_volume_A3": 9.5, "Bader_charge_e": -0.86}, "top_over_its_two_ends_eV": {"r²SCAN": [0.39, 0.39]}, "top_over_the_lowest_form_eV": {"r²SCAN": 2.0}}, {"hop": 2, "between_forms": ["B", "C"], "atoms_that_move_A": [["B", 1.26], ["Si", 1.16]], "B_at_the_top": {"neighbours_A": {"Co": [1.84], "Si": [1.9]}, "next_atom_beyond_those_A": 2.27, "Voronoi_volume_A3": 11.7, "Bader_charge_e": -0.82}, "top": "Its higher end, as no barrier was found between the two.", "top_over_its_two_ends_eV": {"r²SCAN": [0.81, -0.01]}, "top_over_the_lowest_form_eV": {"r²SCAN": 2.42}}], "lowest_route_in_any_direction": {"hops_in_a_repeat": 4, "repeat_A": 3.76, "highest_hop": 2, "migration_barrier_eV": {"r²SCAN": 2.42, "PBEsol": 2.4, "RPBE": 2.08}}}], "at_the_boundary": [{"defect": "B as an interstitial", "searched": {"PET-MAD": {"starts": 113, "forms": 68, "paths": 768}, "r²SCAN": {"forms": 11, "paths": 11, "further_tops_looked_at": 46}}, "forms": [{"form": "A", "B": {"height_A": 1.09, "neighbours_A": {"Co": [2.13], "Si": [2.16, 2.16, 2.27, 2.27, 2.28, 2.28, 2.35]}, "next_atom_beyond_those_A": 3.09, "Voronoi_volume_A3": 9.7, "Bader_charge_e": -1.41}, "antisites": ["B on Co"], "atoms_between_sites": ["Co"], "host_atoms_well_off_their_sites": 1, "over_the_lowest_form_eV": {"r²SCAN": 0.0}}, {"form": "B", "B": {"height_A": 1.09, "neighbours_A": {"Si": [2.11, 2.22, 2.27, 2.39, 2.4, 2.51], "Co": [2.13, 2.13]}, "next_atom_beyond_those_A": 2.77, "Voronoi_volume_A3": 10.2, "Bader_charge_e": -0.96}, "antisites": ["B on Co"], "atoms_between_sites": ["Co"], "host_atoms_well_off_their_sites": 1, "over_the_lowest_form_eV": {"r²SCAN": 0.24}}, {"form": "C", "B": {"height_A": 0.14, "neighbours_A": {"Co": [1.96, 1.96], "Si": [2.09, 2.14, 2.15, 2.23]}, "next_atom_beyond_those_A": 2.98, "Voronoi_volume_A3": 10.4, "Bader_charge_e": -1.15}, "over_the_lowest_form_eV": {"r²SCAN": 0.55}}, {"form": "D", "B": {"height_A": 0.09, "neighbours_A": {"Co": [1.96, 2.08], "Si": [1.99, 1.99, 2.05]}, "next_atom_beyond_those_A": 2.91, "Voronoi_volume_A3": 12.1, "Bader_charge_e": -1.58}, "atoms_between_sites": ["B", "Si"], "host_atoms_well_off_their_sites": 1, "over_the_lowest_form_eV": {"r²SCAN": 0.86}}, {"form": "E", "B": {"height_A": 1.16, "neighbours_A": {"Si": [1.94, 2.18, 2.33, 2.33], "Co": [1.98, 1.98, 2.04]}, "next_atom_beyond_those_A": 2.88, "Voronoi_volume_A3": 9.3, "Bader_charge_e": -0.87}, "over_the_lowest_form_eV": {"r²SCAN": 0.92}}, {"form": "F", "B": {"height_A": 0.68, "neighbours_A": {"Si": [1.97, 2.01, 2.06], "Co": [2.03, 2.15, 2.2, 2.28]}, "next_atom_beyond_those_A": 2.74, "Voronoi_volume_A3": 9.3, "Bader_charge_e": -1.33}, "over_the_lowest_form_eV": {"r²SCAN": 1.24}}, {"form": "G", "B": {"height_A": 1.23, "neighbours_A": {"Co": [1.89, 2.16], "Si": [2.01, 2.04, 2.2, 2.29, 2.36]}, "next_atom_beyond_those_A": 2.9, "Voronoi_volume_A3": 9.2, "Bader_charge_e": -1.54}, "antisites": ["B on Co"], "atoms_between_sites": ["Co", "Si"], "host_atoms_well_off_their_sites": 2, "over_the_lowest_form_eV": {"r²SCAN": 1.27}}, {"form": "H", "B": {"height_A": 0.19, "neighbours_A": {"Co": [1.92], "Si": [1.97, 2.0, 2.03]}, "next_atom_beyond_those_A": 2.58, "Voronoi_volume_A3": 11.2, "Bader_charge_e": -1.49}, "atoms_between_sites": ["B", "Co"], "host_atoms_well_off_their_sites": 1, "over_the_lowest_form_eV": {"r²SCAN": 1.57}}], "main_hops": [{"hop": 1, "between_forms": ["F", "F"], "atoms_that_move_A": [["B", 0.74]], "B_at_the_top": {"height_A": 0.72, "neighbours_A": {"Si": [1.95, 2.04, 2.27, 2.28], "Co": [2.08, 2.12, 2.13]}, "next_atom_beyond_those_A": 2.72, "Voronoi_volume_A3": 9.4, "Bader_charge_e": -1.09}, "top_over_its_two_ends_eV": {"r²SCAN": [0.07, 0.07]}, "top_over_the_lowest_form_eV": {"r²SCAN": 1.31}}, {"hop": 2, "between_forms": ["B", "G"], "atoms_that_move_A": [["Co", 1.58], ["Si", 0.99]], "Co_at_the_top": {"height_A": 1.13, "neighbours_A": {"B": [1.87], "Si": [2.17, 2.26, 2.28, 2.47]}, "next_atom_beyond_those_A": 2.54, "Voronoi_volume_A3": 11.6, "Bader_charge_e": -0.48}, "top_over_its_two_ends_eV": {"r²SCAN": [1.1, 0.07]}, "top_over_the_lowest_form_eV": {"r²SCAN": 1.34}}, {"hop": 3, "between_forms": ["B", "G"], "atoms_that_move_A": [["Co", 1.98], ["Si", 0.99]], "Co_at_the_top": {"height_A": 1.14, "neighbours_A": {"B": [1.87], "Si": [2.17, 2.26, 2.28, 2.46]}, "next_atom_beyond_those_A": 2.54, "Voronoi_volume_A3": 11.6, "Bader_charge_e": -0.49}, "top_over_its_two_ends_eV": {"r²SCAN": [1.11, 0.07]}, "top_over_the_lowest_form_eV": {"r²SCAN": 1.34}}, {"hop": 4, "between_forms": ["B", "F"], "atoms_that_move_A": [["B", 2.47], ["Co", 2.36]], "B_at_the_top": {"height_A": 0.62, "neighbours_A": {"Co": [1.96, 2.09, 2.18], "Si": [1.99, 2.0, 2.06]}, "next_atom_beyond_those_A": 2.66, "Voronoi_volume_A3": 9.3, "Bader_charge_e": -1.37}, "top_over_its_two_ends_eV": {"r²SCAN": [1.21, 0.2]}, "top_over_the_lowest_form_eV": {"r²SCAN": 1.44}}, {"hop": 5, "between_forms": ["H", "E"], "atoms_that_move_A": [["B", 1.8], ["Co", 1.0]], "B_at_the_top": {"height_A": 0.28, "neighbours_A": {"Co": [1.87, 2.02], "Si": [1.94, 2.01, 2.21]}, "next_atom_beyond_those_A": 2.69, "Voronoi_volume_A3": 10.2, "Bader_charge_e": -1.26}, "top_over_its_two_ends_eV": {"r²SCAN": [0.06, 0.71]}, "top_over_the_lowest_form_eV": {"r²SCAN": 1.63}}, {"hop": 6, "between_forms": ["H", "C"], "atoms_that_move_A": [["B", 1.99], ["Co", 1.04]], "B_at_the_top": {"height_A": 0.31, "neighbours_A": {"Co": [1.85, 2.22], "Si": [1.97, 1.98]}, "next_atom_beyond_those_A": 2.59, "Voronoi_volume_A3": 11.8, "Bader_charge_e": -1.05}, "top_over_its_two_ends_eV": {"r²SCAN": [0.41, 1.43]}, "top_over_the_lowest_form_eV": {"r²SCAN": 1.98}}, {"hop": 7, "between_forms": ["D", "F"], "atoms_that_move_A": [["B", 2.27], ["Si", 0.93]], "B_at_the_top": {"height_A": 0.09, "neighbours_A": {"Si": [1.95, 1.98, 2.19], "Co": [2.14, 2.18]}, "next_atom_beyond_those_A": 2.6, "Voronoi_volume_A3": 10.0, "Bader_charge_e": -1.3}, "top_over_its_two_ends_eV": {"r²SCAN": [1.16, 0.78]}, "top_over_the_lowest_form_eV": {"r²SCAN": 2.02}}, {"hop": 8, "between_forms": ["E", "F"], "atoms_that_move_A": [["B", 2.29]], "B_at_the_top": {"height_A": 0.74, "neighbours_A": {"Co": [1.83, 2.12, 2.13], "Si": [1.88, 1.95]}, "next_atom_beyond_those_A": 2.57, "Voronoi_volume_A3": 10.4, "Bader_charge_e": -1.23}, "top_over_its_two_ends_eV": {"r²SCAN": [1.12, 0.8]}, "top_over_the_lowest_form_eV": {"r²SCAN": 2.04}}], "lowest_route_along_[1-10]": {"hops_in_a_repeat": 5, "repeat_A": {"[1-10]": 3.76, "[11-1]": 0.0}, "highest_hop": 4, "migration_barrier_eV": {"r²SCAN": 1.44, "PBEsol": 1.4, "RPBE": 1.17}}, "lowest_route_along_[11-1]": {"hops_in_a_repeat": 6, "repeat_A": {"[1-10]": 3.76, "[11-1]": 9.21}, "highest_hop": 8, "migration_barrier_eV": {"r²SCAN": 2.04, "PBEsol": 2.15, "RPBE": 1.68}}}], "result": {"in the perfect crystal": {"migration_barrier_eV": {"r²SCAN": 2.42, "PBEsol": 2.4, "RPBE": 2.08}}, "along [1-10]": {"migration_barrier_eV": {"r²SCAN": 1.44, "PBEsol": 1.4, "RPBE": 1.17}}, "along [11-1]": {"migration_barrier_eV": {"r²SCAN": 2.04, "PBEsol": 2.15, "RPBE": 1.68}}, "segregation_energy_eV_negative_if_bound": {"r²SCAN": -0.21, "PBEsol": -0.29, "RPBE": -0.21}, "easiest_top_over_the_lowest_state_in_the_perfect_crystal_eV": {"r²SCAN": 1.23, "PBEsol": 1.11, "RPBE": 0.96}, "easiest_direction_less_the_perfect_crystal_eV": {"r²SCAN": -0.97, "PBEsol": -0.99, "RPBE": -0.92}, "agreement": "The methods agree on the sign. In r²SCAN, PBEsol and RPBE the migration barrier is lower along the boundary. They span 0.07 eV, or 7% of the largest.", "with_the_segregation_energy_counted": {"about": "That difference plus the segregation energy is the change in the activation energy of the flux that this defect carries, while it's dilute and in equilibrium with the perfect crystal. A strongly bound one soon fills its sites, and then gains less. Another defect may carry more.", "easiest_direction_less_the_perfect_crystal_eV": {"r²SCAN": -1.19, "PBEsol": -1.29, "RPBE": -1.13}, "agreement": "The methods agree on the sign. In r²SCAN, PBEsol and RPBE that flux has a lower activation energy along the boundary. They span 0.16 eV, or 12% of the largest."}, "log10_rates": {"about": "The common logarithm of (kT/h) exp(−E/kT), per second, with that migration barrier as E. The prefactor is assumed, and entropies and correlation are left out, so it may be off by a few powers of ten. It's for a defect that is already there.", "at_100_C": {"easiest direction": {"r²SCAN": -6.6, "PBEsol": -6.0, "RPBE": -2.9, "spread": 3.7}, "perfect crystal": {"r²SCAN": -19.8, "PBEsol": -19.5, "RPBE": -15.2, "spread": 4.6}}, "at_400_C": {"easiest direction": {"r²SCAN": 2.4, "PBEsol": 2.7, "RPBE": 4.4, "spread": 2.0}, "perfect crystal": {"r²SCAN": -5.0, "PBEsol": -4.8, "RPBE": -2.4, "spread": 2.6}}}}, "structures": {"of": "B as an interstitial, at the boundary, relaxed in r²SCAN", "cell_A": [[11.276, 0.0, 0.0], [0.0, 9.2068, 0.0], [0.0, 0.0, 24.1439]], "boundary_at_z_A": 12.07, "symbols": "Si Co Si Si Si Co Si Co Si Si Co Si Si Si Co Si Co Si Si Co Si Si Si Co Si Co Si Co Si Si Si Co Si Si Si Co Co Si Si Si Si Co Si Co Si Co Si Si Si Si Co Si Si Co Si Co Si Si Co Si Co Si Si Si Co Si Si Co Si Co Si Si Si Si Co Si Co Si Co Si Si Si Si Co Co Si Si Si Co Si Si Si Co Co Si Si Si Si Co Si Co Si Co Si Si Si Si Co Si Si Co Si Co Si Si Co Si Co Si Si Si Co Si Si Co Si Co Si Si Si Si Co Si Co Si Co Si Si Si Si Co Co Si Si Si Co Si Si Si Co Co Si Si Si Si Co Si Co Si Co Si Si Si Si Co Si Si Co Si Co Si Si Co Si Co Si Si Si Co Si Si Co Si Co Si Si Si Si Co Si Co Si Co Si Si Si Si Co B", "lowest_form_A": [[0.94, 2.66, 0.97], [0.94, 4.94, 1.14], [0.94, 7.25, 1.17], [0.94, 2.05, 22.77], [0.94, 6.71, 22.86], [0.94, 4.34, 22.95], [2.82, 5.31, 23.99], [2.82, 7.7, 24.0], [2.82, 0.88, 24.14], [4.7, 2.66, 0.97], [4.7, 4.94, 1.14], [4.7, 7.25, 1.17], [4.7, 2.05, 22.77], [4.7, 6.71, 22.86], [4.7, 4.34, 22.95], [6.58, 5.31, 23.99], [6.58, 7.7, 24.0], [6.58, 0.88, 24.14], [8.46, 2.66, 0.97], [8.46, 4.94, 1.14], [8.46, 7.25, 1.17], [8.46, 2.05, 22.77], [8.46, 6.71, 22.86], [8.46, 4.34, 22.95], [10.34, 5.31, 23.99], [10.34, 7.7, 24.0], [10.34, 0.88, 24.14], [2.82, 1.84, 2.0], [2.82, 8.72, 2.1], [2.82, 4.17, 2.21], [0.94, 1.12, 3.19], [0.94, 8.04, 3.25], [0.94, 5.7, 3.27], [2.82, 2.6, 4.26], [2.82, 7.23, 4.34], [2.82, 4.92, 4.36], [0.94, 1.85, 5.36], [0.94, 8.75, 5.42], [0.94, 4.15, 5.44], [2.82, 1.08, 6.46], [2.82, 5.67, 6.52], [2.82, 7.98, 6.5], [0.94, 2.59, 7.55], [0.95, 4.89, 7.64], [0.94, 7.2, 7.58], [2.82, 1.83, 8.64], [2.82, 8.73, 8.65], [2.82, 4.13, 8.74], [0.94, 1.03, 9.72], [0.94, 5.58, 9.81], [0.94, 7.94, 9.78], [2.81, 7.14, 10.72], [2.81, 2.47, 10.77], [2.81, 4.86, 11.08], [0.94, 3.88, 11.96], [0.96, 1.58, 12.0], [0.95, 8.42, 12.0], [2.81, 6.58, 13.05], [2.82, 2.76, 17.5], [2.81, 2.08, 13.24], [0.96, 7.4, 14.06], [0.94, 0.53, 14.16], [0.96, 5.11, 14.26], [2.81, 8.18, 15.25], [2.81, 1.32, 15.34], [2.82, 3.62, 15.17], [0.94, 6.63, 16.32], [1.02, 4.27, 16.39], [0.84, 1.96, 16.38], [2.82, 7.38, 17.41], [2.82, 0.39, 17.46], [2.82, 5.16, 17.5], [0.93, 8.14, 18.52], [0.86, 3.57, 18.6], [0.98, 1.27, 18.57], [2.82, 6.57, 19.6], [2.82, 4.23, 19.62], [2.82, 1.94, 19.79], [0.94, 7.34, 20.68], [0.94, 0.44, 20.72], [0.94, 5.05, 20.74], [2.82, 8.1, 21.72], [2.82, 3.58, 21.83], [2.82, 1.16, 21.94], [6.58, 1.85, 2.0], [6.58, 8.72, 2.09], [6.58, 4.17, 2.21], [4.7, 1.12, 3.19], [4.7, 8.04, 3.25], [4.7, 5.7, 3.27], [6.58, 2.6, 4.26], [6.58, 7.22, 4.34], [6.57, 4.92, 4.36], [4.7, 1.85, 5.36], [4.7, 8.75, 5.42], [4.69, 4.15, 5.44], [6.57, 1.07, 6.45], [6.56, 5.67, 6.53], [6.57, 7.97, 6.51], [4.69, 2.59, 7.55], [4.68, 4.89, 7.64], [4.69, 7.2, 7.58], [6.57, 1.82, 8.63], [6.57, 8.72, 8.65], [6.58, 4.12, 8.69], [4.7, 1.03, 9.72], [4.69, 5.58, 9.81], [4.69, 7.94, 9.78], [6.57, 7.13, 10.69], [6.58, 2.47, 10.78], [6.59, 4.84, 10.9], [4.68, 3.88, 11.96], [4.67, 1.58, 12.0], [4.68, 8.42, 12.0], [6.57, 6.61, 13.04], [6.52, 4.33, 13.26], [6.58, 2.01, 13.25], [4.67, 7.4, 14.06], [4.69, 0.54, 14.16], [4.67, 5.11, 14.26], [6.57, 8.11, 15.25], [6.6, 1.18, 15.3], [6.58, 3.53, 15.35], [4.69, 6.63, 16.32], [4.61, 4.27, 16.39], [4.79, 1.96, 16.38], [6.56, 7.36, 17.42], [6.58, 0.45, 17.49], [6.56, 5.05, 17.48], [4.7, 8.14, 18.52], [4.78, 3.57, 18.6], [4.65, 1.27, 18.56], [6.59, 6.58, 19.6], [6.59, 4.28, 19.68], [6.58, 1.97, 19.67], [4.7, 7.34, 20.68], [4.7, 0.44, 20.72], [4.69, 5.05, 20.74], [6.58, 8.11, 21.72], [6.58, 3.58, 21.83], [6.57, 1.18, 21.9], [10.34, 1.85, 2.0], [10.34, 8.72, 2.09], [10.34, 4.17, 2.21], [8.46, 1.12, 3.19], [8.46, 8.04, 3.25], [8.46, 5.7, 3.28], [10.34, 2.6, 4.26], [10.34, 7.22, 4.34], [10.34, 4.92, 4.36], [8.46, 1.85, 5.36], [8.46, 8.75, 5.42], [8.46, 4.14, 5.43], [10.34, 1.07, 6.45], [10.34, 5.67, 6.53], [10.34, 7.97, 6.51], [8.45, 2.59, 7.55], [8.46, 4.9, 7.61], [8.46, 7.2, 7.59], [10.34, 1.81, 8.63], [10.34, 8.72, 8.65], [10.33, 4.12, 8.69], [8.45, 1.05, 9.68], [8.45, 5.59, 9.77], [8.45, 7.97, 9.8], [10.34, 7.13, 10.69], [10.33, 2.47, 10.78], [10.32, 4.84, 10.9], [8.45, 3.88, 12.0], [8.45, 1.53, 11.95], [8.45, 8.36, 12.03], [10.33, 6.61, 13.04], [10.39, 4.33, 13.26], [10.32, 2.01, 13.25], [8.45, 7.39, 14.07], [8.45, 0.51, 14.13], [8.45, 5.07, 14.27], [10.33, 8.11, 15.25], [10.31, 1.18, 15.3], [10.33, 3.53, 15.35], [8.45, 6.62, 16.32], [8.45, 4.3, 16.42], [8.45, 1.99, 16.42], [10.35, 7.36, 17.42], [10.34, 0.45, 17.49], [10.35, 5.06, 17.48], [8.45, 8.11, 18.51], [8.46, 3.52, 18.58], [8.46, 1.21, 18.59], [10.33, 6.58, 19.6], [10.32, 4.28, 19.68], [10.33, 1.98, 19.67], [8.46, 7.35, 20.69], [8.46, 0.44, 20.73], [8.46, 5.06, 20.75], [10.34, 8.11, 21.72], [10.33, 3.58, 21.83], [10.34, 1.18, 21.9], [2.81, 4.42, 13.16]], "top_of_the_easiest_route_A": [[0.94, 2.66, 0.97], [0.94, 4.94, 1.14], [0.94, 7.25, 1.17], [0.94, 2.05, 22.77], [0.94, 6.71, 22.86], [0.94, 4.34, 22.95], [2.82, 5.31, 23.99], [2.82, 7.7, 24.0], [2.82, 0.88, 24.14], [4.7, 2.66, 0.97], [4.7, 4.94, 1.14], [4.7, 7.25, 1.17], [4.7, 2.05, 22.77], [4.7, 6.71, 22.86], [4.7, 4.34, 22.95], [6.58, 5.31, 23.99], [6.58, 7.7, 24.0], [6.58, 0.88, 24.14], [8.46, 2.66, 0.97], [8.46, 4.94, 1.14], [8.46, 7.25, 1.17], [8.46, 2.05, 22.77], [8.46, 6.71, 22.86], [8.46, 4.34, 22.95], [10.34, 5.31, 23.99], [10.34, 7.7, 24.0], [10.34, 0.88, 24.14], [2.82, 1.85, 2.0], [2.82, 8.72, 2.09], [2.82, 4.17, 2.21], [0.94, 1.13, 3.19], [0.94, 8.05, 3.24], [0.95, 5.72, 3.26], [2.82, 2.62, 4.25], [2.82, 7.25, 4.33], [2.82, 4.94, 4.34], [0.95, 1.88, 5.36], [0.95, 8.79, 5.41], [0.95, 4.18, 5.44], [2.83, 1.12, 6.46], [2.84, 5.71, 6.5], [2.83, 8.02, 6.49], [0.95, 2.64, 7.55], [0.98, 4.95, 7.63], [0.95, 7.25, 7.57], [2.83, 1.89, 8.65], [2.82, 8.79, 8.62], [2.85, 4.19, 8.71], [0.94, 1.1, 9.7], [0.98, 5.64, 9.78], [0.92, 8.02, 9.76], [2.81, 7.25, 10.65], [2.83, 2.54, 10.79], [2.94, 4.98, 10.98], [1.0, 3.98, 11.93], [0.94, 1.63, 11.98], [0.88, 8.49, 11.99], [2.57, 6.8, 13.0], [2.76, 4.41, 13.35], [2.81, 2.07, 13.28], [0.83, 7.47, 14.07], [0.92, 0.57, 14.16], [0.88, 5.12, 14.32], [2.8, 8.1, 15.23], [2.82, 1.18, 15.32], [2.8, 3.51, 15.41], [0.9, 6.63, 16.33], [0.92, 4.31, 16.44], [0.92, 1.98, 16.43], [2.81, 7.34, 17.39], [2.81, 0.44, 17.5], [2.8, 5.04, 17.52], [0.92, 8.11, 18.51], [0.93, 3.5, 18.6], [0.93, 1.2, 18.59], [2.81, 6.57, 19.59], [2.81, 4.26, 19.69], [2.81, 1.96, 19.69], [0.94, 7.33, 20.68], [0.94, 0.43, 20.73], [0.93, 5.04, 20.75], [2.82, 8.1, 21.72], [2.82, 3.57, 21.84], [2.82, 1.17, 21.91], [6.58, 1.85, 2.0], [6.58, 8.72, 2.09], [6.58, 4.17, 2.2], [4.7, 1.13, 3.19], [4.7, 8.05, 3.24], [4.7, 5.71, 3.26], [6.58, 2.62, 4.25], [6.58, 7.24, 4.33], [6.59, 4.93, 4.34], [4.7, 1.88, 5.35], [4.71, 8.78, 5.4], [4.71, 4.17, 5.41], [6.58, 1.1, 6.44], [6.6, 5.7, 6.5], [6.59, 8.01, 6.49], [4.71, 2.63, 7.53], [4.72, 4.93, 7.58], [4.71, 7.24, 7.55], [6.59, 1.86, 8.62], [6.59, 8.77, 8.62], [6.6, 4.15, 8.65], [4.71, 1.08, 9.7], [4.75, 5.65, 9.72], [4.71, 7.99, 9.75], [6.59, 7.16, 10.65], [6.62, 2.48, 10.77], [6.64, 4.85, 10.85], [4.78, 3.87, 11.83], [4.68, 1.6, 11.99], [4.69, 8.5, 11.93], [6.61, 6.57, 12.96], [6.61, 4.3, 13.24], [6.57, 1.98, 13.26], [4.64, 7.28, 13.88], [4.67, 0.48, 14.14], [4.8, 4.95, 14.46], [6.52, 8.07, 15.21], [6.55, 1.14, 15.31], [6.6, 3.47, 15.36], [4.67, 6.59, 16.31], [4.7, 4.25, 16.5], [4.69, 1.95, 16.44], [6.54, 7.34, 17.39], [6.56, 0.43, 17.49], [6.58, 5.03, 17.52], [4.68, 8.1, 18.52], [4.69, 3.48, 18.63], [4.69, 1.19, 18.61], [6.57, 6.56, 19.59], [6.58, 4.26, 19.69], [6.57, 1.96, 19.69], [4.69, 7.33, 20.68], [4.7, 0.43, 20.74], [4.69, 5.04, 20.75], [6.57, 8.1, 21.72], [6.58, 3.57, 21.84], [6.58, 1.17, 21.91], [10.34, 1.85, 2.0], [10.34, 8.72, 2.09], [10.34, 4.18, 2.21], [8.46, 1.13, 3.19], [8.46, 8.05, 3.24], [8.47, 5.71, 3.27], [10.34, 2.62, 4.25], [10.34, 7.24, 4.33], [10.35, 4.94, 4.35], [8.47, 1.88, 5.35], [8.47, 8.78, 5.4], [8.47, 4.17, 5.41], [10.35, 1.11, 6.45], [10.37, 5.71, 6.51], [10.34, 8.02, 6.49], [8.47, 2.64, 7.53], [8.48, 4.94, 7.59], [8.47, 7.24, 7.57], [10.34, 1.88, 8.63], [10.34, 8.78, 8.63], [10.36, 4.18, 8.68], [8.47, 1.09, 9.67], [8.5, 5.64, 9.74], [8.46, 8.01, 9.78], [10.34, 7.18, 10.67], [10.35, 2.53, 10.8], [10.37, 4.9, 10.89], [8.48, 3.92, 11.92], [8.45, 1.55, 11.96], [8.46, 8.38, 12.02], [10.29, 6.57, 13.02], [10.35, 4.3, 13.22], [10.31, 2.0, 13.27], [8.42, 7.39, 14.05], [8.44, 0.5, 14.16], [8.47, 5.06, 14.29], [10.27, 8.13, 15.28], [10.31, 1.19, 15.34], [10.33, 3.52, 15.35], [8.43, 6.6, 16.31], [8.45, 4.28, 16.42], [8.43, 1.96, 16.43], [10.3, 7.34, 17.43], [10.32, 0.44, 17.5], [10.31, 5.04, 17.51], [8.42, 8.1, 18.51], [8.45, 3.5, 18.59], [8.44, 1.2, 18.6], [10.33, 6.56, 19.6], [10.33, 4.26, 19.68], [10.32, 1.96, 19.69], [8.45, 7.33, 20.68], [8.45, 0.43, 20.73], [8.45, 5.04, 20.75], [10.33, 8.1, 21.72], [10.34, 3.57, 21.84], [10.34, 1.18, 21.91], [4.14, 5.63, 12.69]]}, "notes_on_the_results": {"doubts": ["For B as an interstitial, at the boundary: its lowest form has an atom on another element's site, and might come apart. Such forms weren't sought systematically, so other cells may have one that was missed. In r²SCAN, at the relaxations' settings, it lies 0.53 eV under the lowest relaxed form with none, from which its barriers would be that much lower. Its routes don't pass that form, so its barriers assume equilibrium between the forms, and leaving it may take more.", "For B as an interstitial, at the boundary: its route along [1-10] passes a form with an atom on another element's site, and such routes weren't sought systematically.", "For B as an interstitial, at the boundary: its lowest form also has Co of the clean cell over 0.7 Å from any site, as when the guest pushes an atom aside or takes its place.", "For B as an interstitial, in the perfect crystal: its lowest form has an atom on another element's site, and might come apart. Such forms weren't sought systematically, so other cells may have one that was missed. In r²SCAN, at the relaxations' settings, it lies 1.57 eV under the lowest relaxed form with none, from which its barriers would be that much lower. Its routes don't pass that form, so its barriers assume equilibrium between the forms, and leaving it may take more.", "For B as an interstitial, in the perfect crystal: its route in any direction passes a form with an atom on another element's site, and such routes weren't sought systematically.", "For B as an interstitial, in the perfect crystal: its lowest form also has Co of the clean cell over 0.7 Å from any site, as when the guest pushes an atom aside or takes its place."]}, "run_times": ["search for forms and paths on the learned potential PET-MAD, 3 runs (97 to 199 atoms): 3 to 14,439 s each on 16 vCPUs (AMD EPYC).", "r²SCAN relaxations of forms, paths and saddles in the DFT code, 17 runs (199 atoms): 9 to 235 s each on one H100.", "force constants on the learned potential PET-MAD, from which DFT's optimiser starts, 8 runs (199 atoms): 103 to 443 s each on 8 vCPUs (AMD EPYC, Intel Xeon).", "search for forms and paths on the learned potential PET-MAD, 18 runs (97 to 199 atoms): 2 to 3,010 s each on 8 vCPUs (AMD EPYC, Intel Xeon).", "r²SCAN single point, with a search for lower electronic states, in the DFT code, 17 runs (198 to 199 atoms): 42 to 66 s each on one H100.", "PBEsol stresses of the perfect crystal, for its lattice, in the DFT code (3 atoms): 6 s on 16 vCPUs (AMD EPYC).", "PBEsol single point, with a search for lower electronic states, in the DFT code, 4 runs (199 atoms): 23 to 25 s each on one H100.", "RPBE stresses of the perfect crystal, for its lattice, in the DFT code (3 atoms): 6 s on 16 vCPUs (AMD EPYC).", "RPBE single point, with a search for lower electronic states, in the DFT code, 4 runs (199 atoms): 25 to 28 s each on one H100.", "PBEsol single point, with a search for lower electronic states, in the DFT code (198 atoms): 27 s on one H200.", "RPBE single point, with a search for lower electronic states, in the DFT code (198 atoms): 28 s on one H200.", "r²SCAN relaxations of forms, paths and saddles in the DFT code, 7 runs (97 atoms): 127 to 658 s each on 8 vCPUs (AMD EPYC, AMD EPYC 9755, Intel Xeon, Intel Xeon 6975P-C).", "r²SCAN single point, with a search for lower electronic states, in the DFT code, 6 runs (96 to 97 atoms): 340 to 712 s each on 8 vCPUs (AMD EPYC, AMD EPYC 9755, Intel Xeon).", "PBEsol single point, with a search for lower electronic states, in the DFT code, 3 runs (96 to 97 atoms): 149 to 225 s each on 8 vCPUs (AMD EPYC, AMD EPYC 9755).", "RPBE single point, with a search for lower electronic states, in the DFT code, 3 runs (96 to 97 atoms): 137 to 263 s each on 8 vCPUs (AMD EPYC, AMD EPYC 9755)."]}